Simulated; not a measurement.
{"material": "amorphous Sn₄₇Ga₂₅Zn₂₃In₅ oxide", "family": "amorphous oxide semiconductors", "design": {"base": "Sn", "second": "In", "second_percent": 5, "third": "Zn", "third_percent": 23, "fourth": "Ga", "fourth_percent": 25}, "nominal_atomic_percent": {"Ga": 9.54, "In": 1.91, "O": 61.83, "Sn": 17.94, "Zn": 8.78}, "method": "One cell of this glass, which learned potentials quenched from the melt and DFT then relaxed. One cell's values scatter about the glass's. Springs kept the hot anions from pairing. So fast a quench leaves more disorder than a real glass has, and the composition may really crystallise or unmix. VASP then calculated the cells in r²SCAN+rVV10 at one k-point, without spin. A cell counts as relaxed if no force is over 0.15 eV/Å. A learned potential proposes how the ions follow a strain or a field, and directions in which it slides are pinned. That can leave one cell's modulus a fifth too high. The moduli are Voigt's averages, an upper bound. Neighbours are counted within 1.32 times the cation's usual distance to its three nearest anions, and their means are over the cations. The mean bond length averages each kind of bond's median. The formation energy is from the elements' crystals and molecules, whose runs had their own cutoff and k-meshes, with no correction. The electrons' responses are plain r²SCAN's. ε∞ is from our DFT code, by perturbation theory on a 3×3×3 mesh, with the cells as VASP had relaxed them. The ions' part of κ is VASP's, with Born charges from a finite field at one k-point. The spectrum is VASP's, of independent electrons on a 3×3×3 mesh, with the empty bands raised by HSE06's shift. Tauc's line is fitted where α is 30,000 to 200,000 per cm, and no gap is given where it ends well below the cells' lowest transitions. The index is at 633 nm, from our DFT code's ε∞, with that spectrum's dispersion.", "check_against_measurements": {"summary": "Against measurements on dense films and bulk glasses of oxides and oxynitrides, this method's mean error, and its root-mean-square error in a change, were: density 1% low and 5% (45 cases); Young's modulus 18% low and 21% (29 cases); index 1% high and 3% (34 cases); dielectric constant κ 3% low and 37% (76 cases); Tauc gap 13% low and 23% (31 cases, and 1 with no value). Over amorphous materials of all sorts, they were 1% high and 2% for 50 bond lengths, and 1% high and 13% for 53 coordination numbers. No formation energy or thermal conductivity was compared. Those cases had ε∞ from VASP's finite field at one k-point, so the index and κ with our DFT code's ε∞ haven't been compared with measurements.", "properties": {"density": {"bar": "met", "least_change_taken_as_resolved": "12%"}, "Young's modulus": {"bar": "missed, with an error in a change of 21% (23% among films), against a bar of 11% and 64% for predicting no change", "least_change_taken_as_resolved": "26%"}, "refractive index": {"bar": "missed, with an error in a change of 4.1% among films, against a bar of 3.5% and 19% for predicting no change", "least_change_taken_as_resolved": "7%"}, "dielectric constant κ": {"bar": "missed, with an error in a change of 37% (45% among films), against a bar of 15% and 90% for predicting no change", "least_change_taken_as_resolved": "57%"}, "mean bond length": {"bar": "missed, with an error in a change of 2.7% among films, against a bar of 2% and 22% for predicting no change", "least_change_taken_as_resolved": "4%"}, "mean coordination number": {"bar": "missed, with an error in a change of 13% (15% among films), against a bar of 10% and 69% for predicting no change", "least_change_taken_as_resolved": "17%"}}}, "atoms_in_the_cell": {"Ga": 10, "In": 2, "O": 63, "Sn": 18, "Zn": 9}, "density_g_per_cm3": 6.222, "youngs_modulus_gpa": 132.863, "mean_coordination": 5.282, "mean_bond_length_angstrom": 2.013, "formation_energy_ev_per_atom": -1.801, "static_dielectric_constant": 14.667, "refractive_index": 2.099, "tauc_gap_ev": 2.302, "bulk_modulus_gpa": 120.608, "shear_modulus_gpa": 50.465, "electronic_dielectric_constant": 4.196, "hse06_gap_between_levels_at_gamma_ev": 2.052, "failures": [], "structure_from_the_learned_potential": {"cubic_cell_side_angstrom": 10.767, "positions_angstrom": {"Ga": [[7.622, 3.78, 7.854], [9.43, 2.261, 10.091], [8.658, 5.236, 2.591], [5.242, 7.334, 2.874], [8.552, 10.095, 6.001], [5.325, 10.616, 2.163], [3.1, 0.897, 7.255], [4.863, 2.078, 4.703], [0.328, 10.272, 8.144], [5.72, 3.291, 2.03]], "In": [[0.228, 10.76, 0.966], [0.468, 4.847, 0.388]], "O": [[2.158, 0.487, 5.712], [4.345, 9.005, 3.094], [4.408, 5.266, 8.289], [6.874, 7.706, 2.266], [5.354, 3.963, 0.042], [9.533, 1.46, 0.975], [3.275, 2.611, 7.959], [9.792, 6.732, 3.283], [1.205, 4.498, 2.434], [3.343, 8.501, 5.787], [7.771, 3.088, 10.163], [9.899, 9.335, 2.08], [2.366, 6.422, 7.091], [9.317, 0.921, 8.781], [1.816, 1.345, 0.787], [1.313, 1.067, 8.348], [8.586, 8.736, 4.79], [10.367, 10.397, 6.409], [4.049, 1.385, 10.132], [0.32, 3.084, 10.028], [9.19, 6.925, 7.177], [5.291, 8.173, 8.354], [1.233, 2.086, 3.662], [7.605, 5.751, 4.05], [4.921, 9.544, 0.648], [5.884, 6.542, 10.614], [9.351, 3.688, 3.462], [6.957, 4.617, 1.902], [6.434, 0.325, 9.117], [3.97, 3.495, 2.665], [7.702, 10.07, 0.552], [10.392, 9.592, 9.819], [3.9, 6.482, 1.588], [6.041, 1.612, 1.258], [1.201, 4.029, 7.409], [3.549, 10.15, 8.178], [4.045, 0.846, 3.373], [7.388, 5.412, 8.714], [3.014, 7.414, 9.857], [6.162, 2.725, 8.06], [0.75, 6.824, 0.945], [7.826, 9.351, 7.518], [10.469, 5.452, 5.504], [7.628, 3.86, 5.981], [1.619, 9.126, 0.896], [6.721, 6.653, 6.181], [6.862, 10.622, 3.115], [2.286, 4.66, 4.898], [7.931, 8.012, 9.709], [7.668, 0.944, 5.984], [4.639, 3.732, 5.708], [10.347, 2.433, 5.633], [4.719, 6.007, 4.055], [0.228, 6.127, 9.336], [9.14, 5.246, 0.778], [9.294, 0.73, 3.88], [9.441, 3.753, 8.072], [2.007, 7.083, 3.501], [1.332, 8.675, 8.164], [4.681, 0.802, 6.025], [2.572, 4.32, 10.56], [6.387, 2.807, 3.885], [1.323, 9.795, 3.708]], "Sn": [[2.994, 5.277, 3.014], [8.858, 6.806, 5.181], [3.372, 8.133, 7.812], [3.129, 4.437, 7.011], [0.919, 7.9, 10.012], [2.292, 2.364, 9.851], [4.126, 5.611, 10.231], [6.131, 5.004, 5.174], [3.24, 9.991, 4.499], [10.523, 5.418, 7.569], [7.28, 5.073, 10.712], [8.259, 10.031, 9.432], [5.882, 2.153, 9.979], [0.356, 0.604, 4.717], [0.492, 8.0, 2.557], [0.456, 3.877, 4.298], [7.102, 7.356, 8.016], [8.362, 2.357, 4.726]], "Zn": [[6.228, 0.922, 7.237], [4.733, 10.208, 9.634], [0.029, 2.401, 7.55], [7.991, 0.786, 1.835], [6.654, 8.32, 0.429], [8.106, 9.1, 2.904], [3.395, 8.388, 0.972], [2.63, 2.056, 2.346], [2.113, 6.959, 5.339]]}}, "structure_relaxed_by_dft": {"cubic_cell_side_angstrom": 10.754, "positions_angstrom": {"Ga": [[7.604, 3.764, 7.849], [9.42, 2.268, 10.066], [8.651, 5.238, 2.578], [5.239, 7.319, 2.868], [8.54, 10.084, 5.982], [5.318, 10.61, 2.156], [3.093, 0.902, 7.255], [4.854, 2.081, 4.688], [0.315, 10.265, 8.138], [5.708, 3.293, 2.021]], "In": [[0.227, 0.007, 0.983], [0.472, 4.845, 0.387]], "O": [[2.152, 0.507, 5.7], [4.347, 8.995, 3.1], [4.397, 5.271, 8.269], [6.881, 7.685, 2.267], [5.34, 3.958, 0.037], [9.52, 1.473, 0.974], [3.274, 2.621, 7.949], [9.792, 6.722, 3.276], [1.206, 4.491, 2.434], [3.336, 8.494, 5.785], [7.751, 3.086, 10.135], [9.893, 9.334, 2.088], [2.359, 6.419, 7.086], [9.318, 0.909, 8.758], [1.819, 1.339, 0.782], [1.316, 1.066, 8.345], [8.577, 8.715, 4.776], [10.365, 10.353, 6.388], [4.037, 1.369, 10.108], [0.329, 3.083, 10.015], [9.172, 6.914, 7.167], [5.288, 8.18, 8.357], [1.224, 2.074, 3.643], [7.596, 5.743, 4.048], [4.92, 9.525, 0.651], [5.87, 6.537, 10.604], [9.335, 3.678, 3.449], [6.95, 4.62, 1.893], [6.435, 0.321, 9.109], [3.966, 3.493, 2.679], [7.69, 10.065, 0.554], [10.374, 9.575, 9.821], [3.894, 6.468, 1.591], [6.03, 1.608, 1.251], [1.198, 4.023, 7.407], [3.539, 10.134, 8.171], [4.037, 0.854, 3.36], [7.369, 5.407, 8.698], [3.005, 7.405, 9.844], [6.134, 2.709, 8.037], [0.752, 6.82, 0.952], [7.811, 9.337, 7.506], [10.461, 5.444, 5.494], [7.635, 3.86, 5.974], [1.623, 9.126, 0.893], [6.688, 6.644, 6.178], [6.851, 10.623, 3.13], [2.283, 4.631, 4.902], [7.936, 7.989, 9.701], [7.661, 0.953, 5.988], [4.632, 3.723, 5.699], [10.333, 2.427, 5.625], [4.714, 5.992, 4.058], [0.232, 6.125, 9.324], [9.134, 5.257, 0.76], [9.277, 0.714, 3.877], [9.431, 3.739, 8.071], [2.004, 7.071, 3.508], [1.327, 8.667, 8.154], [4.671, 0.776, 5.998], [2.569, 4.317, 10.55], [6.39, 2.81, 3.879], [1.334, 9.766, 3.717]], "Sn": [[2.989, 5.273, 3.03], [8.856, 6.792, 5.168], [3.366, 8.123, 7.806], [3.117, 4.438, 6.989], [0.92, 7.895, 10.004], [2.292, 2.365, 9.838], [4.114, 5.611, 10.215], [6.128, 4.992, 5.171], [3.258, 9.993, 4.51], [10.506, 5.406, 7.564], [7.268, 5.071, 10.692], [8.254, 10.008, 9.424], [5.86, 2.146, 9.958], [0.358, 0.592, 4.705], [0.498, 7.997, 2.56], [0.451, 3.863, 4.289], [7.095, 7.35, 8.004], [8.348, 2.353, 4.716]], "Zn": [[6.211, 0.893, 7.227], [4.75, 10.155, 9.613], [0.035, 2.392, 7.54], [7.967, 0.802, 1.823], [6.649, 8.306, 0.434], [8.097, 9.105, 2.891], [3.393, 8.384, 0.987], [2.626, 2.065, 2.333], [2.076, 6.976, 5.347]]}}, "run_times": ["r²SCAN response to a field in our DFT code, 4 runs (100 to 102 atoms): 27 to 35 s each on one H100."]}